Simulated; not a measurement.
{"title": "Co-reactant's ligand exchange, on amorphous InGaZnO₄ with 6.9 OH per nm²: first GaCl₃ monomer binds at O–H and loses Cl as HCl; and in this step H₂O replaces the grafted group's Cl with OH, releasing HCl", "sort": "co-reactant's ligand exchange", "process": "Steps of this sort occur in a co-reactant's half-cycle of atomic layer deposition. These molecules and this surface are one of many combinations that were calculated for comparison, and need not be a working process.", "equation": "O–GaCl₂* + H₂O → O–GaCl(OH)* + HCl", "notation": "A star marks what is bound to the surface. The atoms before a grafted atom count the surface's hydrogens that its ligands have taken, and it may be bonded to more.", "surface": "amorphous InGaZnO₄ with 6.9 OH per nm², carrying the product of O–H* + GaCl₃ → O–GaCl₂* + HCl. Its Ga atom is bonded to one O and one OH of the face's own", "molecules": ["GaCl₃, gallium trichloride", "H₂O, water", "HCl, hydrogen chloride"], "series": [{"series": "on several surfaces: first GaCl₃ monomer binds at X–H and loses Cl as HCl; and in this step H₂O replaces the grafted group's Cl with OH, releasing HCl", "what_changes": "the surface", "here": "amorphous InGaZnO₄ with 6.9 OH per nm²"}, {"series": "on amorphous InGaZnO₄ with 6.9 OH per nm²: first MCl₃ binds at O–H and loses Cl as HCl; and in this step H₂O replaces the grafted group's Cl with OH, releasing HCl", "what_changes": "the central atom M", "here": "Ga"}, {"series": "on amorphous InGaZnO₄ with 6.9 OH per nm²: first GaL₃ binds at O–H and loses L as HL; and in this step H₂O replaces the grafted group's L with OH, releasing HL", "what_changes": "the ligand L", "here": "Cl"}], "method": {"slab": "The slab was cut from a glass that the learned potential PET-MAD-S 1.6 quenched from the melt, and that r²SCAN+rVV10 relaxed to zero stress. Its lower part is held, and carries three split water molecules. That potential placed the water, and annealed the slab, and r²SCAN+rVV10 then chose among several forms. This is one patch of 1.2 nm² of one glass, whose sites differ from each other and from other patches'. For this record DFT relaxed all but the 49 held atoms of the slab's 107 (Ga₁₃In₁₂Zn₁₂H₁₃O₅₅Cl₂), in a periodic cell of 10.83 by 10.76 Å at 88° (1.16 nm²) that is 30 Å high. Any DFT that went into making the slab beforehand, as for its lattice constants, was done in our DFT code, another plane-wave PAW code.", "dft": "Plane-wave PAW DFT in VASP 6.6.1, with a cutoff of 500 eV, the Γ point alone, Gaussian smearing of 0.01 eV and a dipole correction. Each gas is one molecule in a box, at the same cutoff. The PAW datasets are VASP's Cl_h, Ga_d, H_GW, In_d, O_GW_new and Zn_GW, whose projectors are applied in real space on slabs. Structures were converged on r²SCAN+rVV10's own forces, to 0.03 eV/Å unless a doubt says otherwise, by our optimiser, in which a learned potential only chooses the next point. Each energy is then a single point from a fresh start, with its total moment held at a whole number. Where a closed shell on a slab had orbitals that polarise easily, or a narrow gap, a start with opposed moments was tried too, and a triplet if that won, if the gap was narrow or, in r²SCAN+rVV10, if one atom had filled and empty levels close together. A molecule with a small gap was tried at other total moments. Other methods began from r²SCAN+rVV10's moments, and on a slab kept an open shell's total. The lowest state is given, and that search can miss a lower one. The values in HSE06-D3(BJ), rev-vdW-DF2 and RPBE are such single points on r²SCAN+rVV10's structures, and not those methods' own minima or saddles. RPBE has no dispersion term, so can put a state that dispersion binds, as it does a large adsorbed molecule, far too high. Short launches in RPBE start each run, seed its spins, and print the charges of r²SCAN+rVV10's orbitals, which they then hold still. Their energies and forces, of which VASP can warn, aren't used.", "search": "Paths were searched with the potential PET-MAD (PET-MAD-S 1.6, learned from r²SCAN without spin), with D3(BJ) added. From 6 choices of reacting atoms it relaxed 224 poses with the bonds half made, tried to climb from 38 of them to saddles, and drove the bonds from 20 other starts, and found 17 paths, repeats included. The choices were of these sorts: at the grafted Ga, with the molecule's hydrogen going straight to the Cl; at the grafted Ga, with the molecule's proton passed on by an OH bonded to two Zn; at the grafted Ga, with the molecule's proton passed on by an OH bonded to one Ga and one In. A second learned potential made 174 further searches for saddles and relaxed 200 poses of the adsorbed gas. 3 of the lowest paths were then tried in DFT. The record gives one that runs downhill from the gas if there is one, and otherwise the lowest, preferring those without side reactions. Each saddle has a negative curvature in DFT, and was followed down on both sides. A lower path, or another reaction altogether, may exist. Any barrier between the gas and the path's start wasn't searched for in DFT.", "zero_point_terms": "They are harmonic, from the vibrations of 9 atoms at and around the reacting bonds, with all the others held. Each is for r²SCAN+rVV10's own states, and needn't suit a method whose value is between others. DFT's are from central differences of 0.03 Å, which soften the turning of an X–H, so that a free H₂'s or HF's reads up to about 200i cm⁻¹. "}, "known_errors": ["This sort of step missed our check against measurements. Against 4 measured apparent activation energies, of silanes with silica's OH and of water with Al–CH₃, with zero-point terms added, r²SCAN+rVV10 was off by 0.27 eV on average (31% of their mean size), and too low in 2. On the same structures the error was 0.26 eV (30%) in HSE06-D3(BJ), 0.28 eV (33%) in rev-vdW-DF2, 0.48 eV (56%) in RPBE. Of 5 differences over 0.3 eV between those cases, r²SCAN+rVV10 had the right sign in 3, and was off by 0.45 eV (55%) on average. One reference was measured in supercritical CO₂, and one is our slope through two measured rates. No barrier of a metal precursor, or on a nitride, was checked. As a rough test of energies, one molecule's ligand exchanges in r²SCAN+rVV10 released this share of a whole cycle's measured heat, which includes the film's condensation: 72% for Al₂O₃. These checks, and any counts of repeated searches, are from calculations in our DFT code, another code. On our DFT code's structures for 81 cases, VASP's barriers and energies differed from that code's by a mean 0.016 eV in r²SCAN+rVV10 (1.4% of their mean size), by 0.009 eV or less in HSE06-D3(BJ) and RPBE (under 1%), and by 0.031 eV in rev-vdW-DF2 (3%). In the 38 quickest of 64 cases that were repeated whole, r²SCAN+rVV10's values differed by a median 0.013 eV (1%). But three of those searches ended with another path or site, and had values up to fourfold, or 1.5 eV, apart.", "In 97 random steps of this kind, searched with one potential, a second search with twice the tries found a path more than 0.1 eV lower, or one with no barrier, in 16, where barriers averaged 0.9 eV. Three slower ones hadn't ended, and neither search can find a mechanism that wasn't among its routes.", "In our DFT code, a finer k-mesh moved barriers and reaction energies by under 0.01 eV on average (under 1%), and by 0.17 eV at most.", "Energies are electronic ones, extrapolated to no smearing, with no zero-point, thermal or entropy terms and no spin–orbit coupling. They hold for this slab and coverage, and the slab's size wasn't varied for this case."], "doubts": ["Some of these results are doubtful; see the notes after them."], "reacting_bonds": {"site_and_mechanism": "at the grafted Ga, with the molecule's hydrogen going straight to the Cl", "bonds_to_form": ["H109–Cl107", "Ga105–O108"], "bonds_to_break": ["O108–H109"], "bonds_free_to_break_or_stay": ["Ga105–Cl107"]}, "outcome": "One saddle was found on the path. The path's largest rise is from the adsorbed complex to the products apart.", "values": [{"quantity": "barrier", "definition": "The energy of the saddle less that of the adsorbed complex. The path itself starts 0.37 eV above the latter, and no barrier between those two was calculated.", "eV": {"r²SCAN+rVV10": 1.2, "HSE06-D3(BJ)": 1.18, "rev-vdW-DF2": 1.08, "RPBE": 0.95}, "agreement": "The slab's 3 methods with dispersion span 0.12 eV, or 10% of r²SCAN+rVV10's value.", "zero_point_term_to_add_eV": {"r²SCAN+rVV10": -0.15}}, {"quantity": "saddle's energy from the gas", "definition": "The energy of the saddle less that of the reactants apart. It's negative where the saddle lies below the gas's level.", "eV": {"r²SCAN+rVV10": 0.2, "HSE06-D3(BJ)": 0.34, "rev-vdW-DF2": 0.27, "RPBE": 0.73}, "agreement": "The slab's 3 methods with dispersion agree on the sign, and span 0.14 eV, or 70% of r²SCAN+rVV10's value. RPBE, without dispersion, has the same sign as r²SCAN+rVV10.", "zero_point_term_to_add_eV": {"r²SCAN+rVV10": -0.04}}, {"quantity": "reverse barrier", "definition": "The energy of the saddle less that of the path's end.", "eV": {"r²SCAN+rVV10": 0.01, "HSE06-D3(BJ)": 0.03, "rev-vdW-DF2": 0.03, "RPBE": 0.06}, "agreement": "The slab's 3 methods with dispersion span 0.02 eV.", "zero_point_term_to_add_eV": {"r²SCAN+rVV10": -0.03}}, {"quantity": "largest rise", "definition": "Each method's own largest rise from one state to a later one, between the reactants and the products, among the states that it calculated. In r²SCAN+rVV10 it's from the adsorbed complex to the products apart.", "eV": {"r²SCAN+rVV10": 1.73, "HSE06-D3(BJ)": 1.62, "rev-vdW-DF2": 1.5, "RPBE": 0.95}, "agreement": "The slab's 3 methods with dispersion span 0.23 eV, or 13% of r²SCAN+rVV10's value.", "zero_point_term_to_add_eV": {"r²SCAN+rVV10": -0.19}}, {"quantity": "adsorption energy", "definition": "The energy of the adsorbed complex less that of the reactants apart. It's negative where the gas binds, before it reacts. Only places near the reacting sites were searched.", "eV": {"r²SCAN+rVV10": -0.99, "HSE06-D3(BJ)": -0.84, "rev-vdW-DF2": -0.81, "RPBE": -0.22}, "agreement": "The slab's 3 methods with dispersion agree on the sign, and span 0.18 eV, or 18% of r²SCAN+rVV10's value. RPBE, without dispersion, has the same sign as r²SCAN+rVV10.", "zero_point_term_to_add_eV": {"r²SCAN+rVV10": 0.12}}, {"quantity": "reaction energy", "definition": "The energy of the products apart less that of the reactants apart. It's negative where the step releases energy. The surface after was relaxed from this path's end, and may not be in its lowest form.", "eV": {"r²SCAN+rVV10": 0.74, "HSE06-D3(BJ)": 0.78, "rev-vdW-DF2": 0.68, "RPBE": 0.66}, "agreement": "The slab's 3 methods with dispersion agree on the sign, and span 0.10 eV, or 14% of r²SCAN+rVV10's value. RPBE, without dispersion, has the same sign as r²SCAN+rVV10.", "zero_point_term_to_add_eV": {"r²SCAN+rVV10": -0.07}}, {"quantity": "reaction energy to the lowest product found", "definition": "The same equation's energy, to the lowest product of a separate search over sites and conformers, which a learned potential proposed and DFT relaxed. No path to that product was calculated. This case's series take this value. Its route or site, before it relaxed: at the grafted Ga, with the molecule's proton passed on by an OH bonded to one Ga and one In. In it O76 is bonded to H109, Ga65 and In63; Ga105 is bonded to O94, O99, O108 and Cl107; O108 is bonded to H110, Ga105, Zn75 and In63; H109 is bonded to O76.", "eV": {"r²SCAN+rVV10": 0.49, "HSE06-D3(BJ)": 0.61, "rev-vdW-DF2": 0.5, "RPBE": 0.53}, "agreement": "The slab's 3 methods with dispersion agree on the sign, and span 0.12 eV, or 24% of r²SCAN+rVV10's value. RPBE, without dispersion, has the same sign as r²SCAN+rVV10."}, {"quantity": "reaction energy before anything leaves", "definition": "The energy of the path's end less that of the reactants apart.", "eV": {"r²SCAN+rVV10": 0.2, "HSE06-D3(BJ)": 0.31, "rev-vdW-DF2": 0.25, "RPBE": 0.67}, "agreement": "The slab's 3 methods with dispersion agree on the sign, and span 0.11 eV, or 55% of r²SCAN+rVV10's value. RPBE, without dispersion, has the same sign as r²SCAN+rVV10.", "zero_point_term_to_add_eV": {"r²SCAN+rVV10": -0.01}}, {"quantity": "desorption energy of what leaves", "definition": "The energy of the products apart less that of the path's end. It includes the surface's relaxation afterwards, and no barrier to it was searched for.", "eV": {"r²SCAN+rVV10": 0.54, "HSE06-D3(BJ)": 0.47, "rev-vdW-DF2": 0.44, "RPBE": -0.01}, "agreement": "The slab's 3 methods with dispersion agree on the sign, and span 0.10 eV, or 19% of r²SCAN+rVV10's value.", "zero_point_term_to_add_eV": {"r²SCAN+rVV10": -0.06}}], "rate_constants": {"about": "log₁₀ of rates in s⁻¹ over one saddle at one site, by harmonic transition-state theory. Each takes its method's energies, and r²SCAN+rVV10's quantum vibrations of the atoms that the zero-point terms cover, with those under 50 cm⁻¹ raised to that. The spread is that of the methods with dispersion. It isn't the whole error, since tunnelling, other paths, anharmonic motion and the other atoms' entropy are left out. None is given where a barrier is too low for the theory, or from a molecule that the method binds by under 3kT. They haven't been checked against measurements, and aren't rates of growth or etching.", "tables": [{"of": "From the gas over the saddle. It's for a free site and an ideal gas at 1 Torr, and holds while adsorbed molecules mostly desorb again. None is given where they would mostly fill the site. The products lie above this saddle, so the whole step can be far slower.", "rates": [{"celsius": 100, "log10_per_second": {"r²SCAN+rVV10": null, "HSE06-D3(BJ)": -1.6, "rev-vdW-DF2": -0.7, "RPBE": -6.8}}, {"celsius": 200, "log10_per_second": {"r²SCAN+rVV10": 0.7, "HSE06-D3(BJ)": -0.8, "rev-vdW-DF2": -0.1, "RPBE": -4.9}, "spread_in_decades": 1.5}, {"celsius": 300, "log10_per_second": {"r²SCAN+rVV10": 1.0, "HSE06-D3(BJ)": -0.2, "rev-vdW-DF2": 0.4, "RPBE": -3.7}, "spread_in_decades": 1.2}, {"celsius": 400, "log10_per_second": {"r²SCAN+rVV10": 1.2, "HSE06-D3(BJ)": 0.2, "rev-vdW-DF2": 0.7, "RPBE": -2.7}, "spread_in_decades": 1.0}]}, {"of": "From the adsorbed complex over the saddle. The molecule can desorb instead, so this doesn't rank gases by how readily they react. The products lie above this saddle, so the whole step can be far slower.", "rates": [{"celsius": 100, "log10_per_second": {"r²SCAN+rVV10": -1.1, "HSE06-D3(BJ)": -0.9, "rev-vdW-DF2": 0.5, "RPBE": 2.3}, "spread_in_decades": 1.6}, {"celsius": 200, "log10_per_second": {"r²SCAN+rVV10": 2.0, "HSE06-D3(BJ)": 2.2, "rev-vdW-DF2": 3.2, "RPBE": null}, "spread_in_decades": 1.2}, {"celsius": 300, "log10_per_second": {"r²SCAN+rVV10": 4.0, "HSE06-D3(BJ)": 4.1, "rev-vdW-DF2": 5.0, "RPBE": null}, "spread_in_decades": 1.0}, {"celsius": 400, "log10_per_second": {"r²SCAN+rVV10": 5.4, "HSE06-D3(BJ)": 5.5, "rev-vdW-DF2": 6.3, "RPBE": null}, "spread_in_decades": 0.9}]}]}, "notes": ["HSE06-D3(BJ)'s exact exchange is on VASP's coarser grid (PRECFOCK = Fast). "], "states": {"about": "All of these are r²SCAN+rVV10's, unless a key names another method. An atom's number is its place in the cell, and a bonded neighbour is any atom within about 1.3 times the sum of the covalent radii, which at a saddle can be a mere contact. Energies count from the surface before the step, with any arriving gas far away. An imaginary wavenumber is from DFT's curvature along a direction that the optimiser's model gave, so its size is roughly a lower limit. Stiff vibrations are the harmonic ones above 1300 cm⁻¹, of the atoms around the reacting bonds alone. A slab's gap and edges are those of the whole thin slab at its k-points, surface states and underside included, so they aren't the material's own. Where a molecule has no bound empty level, its LUMO is a state of its box. The dipole is the whole cell's, and is positive where its positive end is on top. Bader's charges are from VASP's smooth valence density, in basins that critic2 found, and in tests lay up to 0.23 e from those of our DFT code (about 6% of Si's, and 10% of H's). ", "in_order": [{"state": "the surface before the step", "is": "a minimum", "lengths_Å": {"Ga105–Cl107": 2.13}, "stiff_vibrations_per_cm": [3072], "bonded_neighbours_Å": {"Ga105": "O94 1.81, O99 1.88, Cl107 2.13, Cl106 2.29", "Cl107": "Ga105 2.13"}, "bader_charges_e": {"Ga105": 1.76, "Cl107": -0.58}, "gap_eV": {"r²SCAN+rVV10": 2.18, "HSE06-D3(BJ)": 3.31}, "band_edges_from_the_vacuum_eV": {"r²SCAN+rVV10": {"highest_filled": -7.42, "lowest_empty": -5.24}, "HSE06-D3(BJ)": {"highest_filled": -8.27, "lowest_empty": -4.97}}, "dipole_e_Å": -1.19}, {"state": "the arriving gas", "is": "a molecule of H₂O", "lengths_Å": {"O108–H109": 0.96}, "stiff_vibrations_per_cm": [1629, 3778, 3882], "bonded_neighbours_Å": {"O108": "H109 0.96, H110 0.96", "H109": "O108 0.96"}, "bader_charges_e": {"O108": -1.25, "H109": 0.62}, "homo_lumo_gap_eV": {"r²SCAN+rVV10": 7.19, "HSE06-D3(BJ)": 7.95}}, {"state": "the adsorbed complex", "is": "a minimum off the path, the lowest that was found with the gas whole, which may lie at another site", "energy_eV": -0.99, "lengths_Å": {"O108–H109": 0.97, "O108–Ga70": 2.14, "H110–O66": 1.65}, "stiff_vibrations_per_cm": [1643, 2486, 3192, 3651], "bonded_neighbours_Å": {"O66": "H101 0.96, Ga81 1.82", "Ga70": "O77 1.85, O74 1.87, O79 1.87, O56 1.98, O108 2.14", "O108": "H109 0.97, H110 0.99, Ga70 2.14", "H109": "O108 0.97", "H110": "O108 0.99"}, "bader_charges_e": {"O66": -1.3, "Ga70": 1.96, "O108": -1.32, "H109": 0.66, "H110": 0.69, "sum over the atoms from the gas": 0.03}, "gap_eV": {"r²SCAN+rVV10": 2.19, "HSE06-D3(BJ)": 3.32}, "dipole_e_Å": -0.94, "other_bonds_since_the_reactants": "Ga70–O108 formed"}, {"state": "the path's start", "is": "a minimum", "energy_eV": -0.62, "lengths_Å": {"H109–Cl107": 2.46, "Ga105–O108": 3.37, "O108–H109": 0.97, "Ga105–Cl107": 2.17}, "other_bonds_since_the_reactants": "Zn62–O108 formed, and Zn62–O80 parted"}, {"state": "the saddle", "is": "a saddle", "energy_eV": 0.2, "lengths_Å": {"H109–Cl107": 1.47, "Ga105–O108": 1.86, "O108–H109": 1.33, "Ga105–Cl107": 3.24}, "angles_deg": {"O108–H109–Cl107": 165, "Ga105–Cl107–H109": 42, "H109–O108–Ga105": 94, "Cl107–Ga105–O108": 59}, "stiff_vibrations_per_cm": [3060, 3777], "bonded_neighbours_Å": {"Ga105": "O94 1.79, O108 1.86, O99 1.87, Cl106 2.27", "Cl107": "H109 1.47", "O108": "H110 0.96, Ga105 1.86", "H109": "Cl107 1.47"}, "bader_charges_e": {"Ga105": 1.84, "Cl107": -0.6, "O108": -1.23, "H109": 0.5}, "gap_eV": {"r²SCAN+rVV10": 2.18, "HSE06-D3(BJ)": 3.24}, "dipole_e_Å": -0.84}, {"state": "the path's end", "is": "a minimum", "energy_eV": 0.2, "lengths_Å": {"H109–Cl107": 1.37, "Ga105–O108": 1.83, "O108–H109": 1.53, "Ga105–Cl107": 3.33}, "stiff_vibrations_per_cm": [1771, 3090, 3795], "bonded_neighbours_Å": {"Ga105": "O94 1.80, O108 1.83, O99 1.87, Cl106 2.29", "Cl107": "H109 1.37", "O108": "H110 0.96, Ga105 1.83", "H109": "Cl107 1.37"}, "bader_charges_e": {"Ga105": 1.84, "Cl107": -0.52, "O108": -1.21, "H109": 0.45}, "gap_eV": {"r²SCAN+rVV10": 2.19, "HSE06-D3(BJ)": 3.31}, "dipole_e_Å": -0.88}, {"state": "the surface after the step", "is": "a minimum", "lengths_Å": {"Ga105–O108": 1.78}, "stiff_vibrations_per_cm": [3128, 3826], "bonded_neighbours_Å": {"Ga105": "O108 1.78, O94 1.81, O99 1.89, Cl106 2.32", "O108": "H110 0.96, Ga105 1.78"}, "bader_charges_e": {"Ga105": 1.84, "O108": -1.26}, "gap_eV": {"r²SCAN+rVV10": 2.18, "HSE06-D3(BJ)": 3.31}, "band_edges_from_the_vacuum_eV": {"r²SCAN+rVV10": {"highest_filled": -7.08, "lowest_empty": -4.9}, "HSE06-D3(BJ)": {"highest_filled": -7.94, "lowest_empty": -4.64}}, "dipole_e_Å": -0.97}, {"state": "the leaving gas", "is": "a molecule of HCl", "lengths_Å": {"H109–Cl107": 1.28}, "stiff_vibrations_per_cm": [2974], "bonded_neighbours_Å": {"Cl107": "H109 1.28", "H109": "Cl107 1.28"}, "bader_charges_e": {"Cl107": -0.29, "H109": 0.3}, "homo_lumo_gap_eV": {"r²SCAN+rVV10": 7.79, "HSE06-D3(BJ)": 8.31}}]}, "structures": {"about": "Positions in Å of the reacting groups and the atoms that hold them, with the vacuum along +z. The slab is periodic in its plane, so two bonded atoms may be printed a cell apart. The minima and saddles are r²SCAN+rVV10's.", "the path's start": "Zn62 8.90 11.37 16.32; O94 10.04 10.31 17.41; O99 11.25 13.06 17.53; Ga105 11.19 11.36 18.35; Cl106 13.32 10.86 18.18; Cl107 10.35 11.72 20.32; O108 8.01 12.44 17.99; H109 8.50 12.32 18.82; H110 7.77 13.38 17.94", "the saddle": "Zn62 9.45 11.00 15.70; O94 10.20 10.32 17.36; O99 11.20 13.06 17.68; Ga105 11.41 11.29 18.25; Cl106 13.64 11.34 17.82; Cl107 12.01 8.27 19.25; O108 11.34 10.84 20.05; H109 11.65 9.57 19.84; H110 12.05 11.23 20.57", "the path's end": "Zn62 9.45 11.00 15.72; O94 10.22 10.29 17.36; O99 11.20 13.05 17.69; Ga105 11.40 11.29 18.28; Cl106 13.64 11.34 17.80; Cl107 12.20 8.20 19.25; O108 11.36 10.83 20.06; H109 11.81 9.39 19.81; H110 12.04 11.27 20.57"}, "notes_on_the_results": {"doubts": ["In the adsorbed complex, from which the barrier counts, the gas is bonded to Ga70 and not to the reacting site. It binds there by 0.99 eV in r²SCAN+rVV10, so much of that value may be its release, and not the reaction's own barrier."]}, "run_times": ["search for the lowest product with the learned potential PET-MAD and D3(BJ), 2 runs (109 to 110 atoms): 451 to 757 s each on 16 vCPUs (AMD EPYC, Intel Xeon).", "first guesses at the step's saddles with the learned potential PET-MAD and D3(BJ), 2 runs (109 to 110 atoms): 464 to 516 s each on 16 vCPUs (AMD EPYC).", "relaxations with a learned potential, and not DFT, 3 runs (107 to 110 atoms): 26 to 60 s each on one shared H100.", "checks of the proposed structures with the learned potential PET-MAD and D3(BJ), 3 runs (109 to 110 atoms): 42 to 405 s each on 8 vCPUs (AMD EPYC, Intel Xeon).", "r²SCAN+rVV10 relaxation in VASP, with the learned potential PET-MAD choosing the steps, 15 runs (105 to 110 atoms): 822 to 5,609 s each on 32 vCPUs (AMD EPYC, Intel Xeon).", "r²SCAN+rVV10 single point in VASP, after a rough start in RPBE, 18 runs (105 to 110 atoms): 614 to 1,477 s each on 32 vCPUs (AMD EPYC, Intel Xeon).", "r²SCAN+rVV10 relaxation of a molecule in VASP, with the learned potential PET-MAD choosing the steps, 3 runs (2 to 4 atoms): 92 to 239 s each on 8 vCPUs (Intel Xeon).", "r²SCAN+rVV10 single point of a molecule in VASP, after a rough start in RPBE, 3 runs (2 to 4 atoms): 76 to 196 s each on 8 vCPUs (Intel Xeon).", "search for the step's paths with the learned potential PET-MAD and D3(BJ) (110 atoms): 7,397 s on 16 vCPUs (AMD EPYC).", "searches for saddles and their ends with a learned potential, and not DFT, 3 runs (110 atoms): 12 to 505 s each on one shared H100.", "turning groups about their bonds, with no energies: 4 s on 4 vCPUs (AMD EPYC).", "r²SCAN+rVV10 search for saddles and their ends in VASP, with the learned potential PET-MAD choosing the steps (110 atoms): 20,121 s on 32 vCPUs (AMD EPYC).", "rev-vdW-DF2 single point in VASP, after a rough start in RPBE, 6 runs (107 to 110 atoms): 678 to 1,950 s each on 16 vCPUs (AMD EPYC, Intel Xeon).", "RPBE single point in VASP, after a rough start in RPBE, 6 runs (107 to 110 atoms): 361 to 783 s each on 16 vCPUs (AMD EPYC, Intel Xeon).", "HSE06-D3(BJ) single point in VASP, after a rough start in RPBE, 6 runs (107 to 110 atoms): 800 to 3,274 s each on 32 vCPUs (AMD EPYC, Intel Xeon).", "rev-vdW-DF2 single point of a molecule in VASP, after a rough start in RPBE, 2 runs (2 to 3 atoms): 31 to 59 s each on 8 vCPUs (AMD EPYC, Intel Xeon).", "RPBE single point of a molecule in VASP, after a rough start in RPBE, 2 runs (2 to 3 atoms): 17 to 26 s each on 8 vCPUs (AMD EPYC, Intel Xeon).", "HSE06-D3(BJ) single point of a molecule in VASP, after a rough start in RPBE, 2 runs (2 to 3 atoms): 25 to 40 s each on 8 vCPUs (AMD EPYC, Intel Xeon).", "r²SCAN+rVV10 force constants by finite differences in VASP, 5 runs (107 to 110 atoms): 7,317 to 10,574 s each on 32 vCPUs (AMD EPYC, Intel Xeon).", "r²SCAN+rVV10 force constants by finite differences in VASP, 2 runs (2 to 3 atoms): 363 to 474 s each on 8 vCPUs (AMD EPYC, Intel Xeon)."]}